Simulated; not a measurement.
{"title": "H• breaking the C–C back bond of (*C)₂(*CH)CH, on diamond(100)-(2×1), with one H on each dimer atom", "sort": "a radical's attack on a back bond", "process": "chemical etching, by neutral molecules or atoms in a vacuum, with no ions, light or solvent", "equation": "(*C)₂(*CH)CH + H(g) → (*C)(*CH)CH₂ + *C•", "notation": "A star marks an atom that is bound to the rest of the solid, a dot a dangling bond, and (g) one molecule or atom in the gas.", "surface": "diamond(100)-(2×1), with one H on each dimer atom.", "molecules": ["H, hydrogen atom"], "series": [{"series": "A radical breaks one of a surface atom's bonds (the etchant: H; the surface: diamond(100)-(2×1), with one H on each dimer atom; the site: 1; the atom's end groups: H; the atom's bonds to the solid: 3; the atom that the radical attacks: the reacting one; the kind of bond: one to the solid)", "what_changes": "the bond", "here": "to *C (a back bond)"}, {"series": "A radical breaks one of a surface atom's bonds (the etchant: H; the atom's end groups: H; the atom's bonds to the solid: 3; the atom that the radical attacks: the reacting one; the kind of bond: one to the solid)", "what_changes": "the surface and its site, and where an atom has unlike bonds the one that breaks", "here": "diamond(100)-(2×1), with one H on each dimer atom; site 1; (*C)₂(*CH)CH; bond to *C (a back bond)"}, {"series": "A radical breaks one of a surface atom's bonds (the etchant: H; the surface: diamond(100)-(2×1), with one H on each dimer atom; the site: 1; the atom's end groups at first: H; the atom that the radical attacks: the reacting one; the kind of bond: one to the solid; the earlier steps' gas: H₂)", "what_changes": "the number of earlier steps on that atom, and where an atom has unlike bonds the one that breaks", "here": "0, (*C)₂(*CH)CH, bond to *C (a back bond)"}], "method": {"slab": "The slab was cut from the bulk crystal, with 8 atomic layers and a back of H-ended dimers. The lowest 3 layers and their H are held. For this record DFT relaxed all but the 64 held atoms of the slab's 160 (C₁₂₈H₃₂), in a periodic cell of 10.06 by 10.06 Å at 90° (1.01 nm²) that is 22.5 Å high.", "dft": "Plane-wave PAW DFT, with a cutoff of 510 eV (around which the plane waves fade out), a 2×2 mesh of k-points shifted from Γ by 0.5 and 0.5 of a step, Gaussian smearing of 0.01 eV and a dipole correction. Each gas is one molecule in a box, at the same cutoff. Structures were converged on r²SCAN+rVV10's own forces, to 0.03 eV/Å unless a doubt says otherwise, by our optimiser, in which a learned potential only chooses the next point. Each energy is then a single point with a search for lower electronic states, magnetic ones included. The values in HSE06-D3(BJ), rev-vdW-DF2, RPBE and ωB97M-V are such single points on r²SCAN+rVV10's structures, and not those methods' own minima or saddles. RPBE has no dispersion term, so can put a state that dispersion binds, as it does a large adsorbed molecule, far too high.", "search": "Paths were searched with the potential PET-MAD (PET-MAD-S 1.6, learned from r²SCAN without spin), with D3(BJ) added. From 2 choices of reacting atoms it relaxed 80 poses with the bonds half made, tried to climb from 4 of them to saddles, and drove the bonds from 26 other starts, and found 0 paths. The lowest paths, if any, were then tried in DFT. Each saddle has a negative curvature in DFT, and was followed down on both sides. A lower path, or another reaction altogether, may exist. Any barrier between the gas and the path's start wasn't searched for in DFT. Beside those counts, a second search from 24 new starts, with another learned potential, offered DFT one further path. Paths that begin after some other reaction were refused. That was so for 1 of the first search's tries, so another reaction may come first. The lowest product was also sought by a second search, from new starts. Products with no other broken bond were also sought from every side of the bond. The searches for paths gave DFT none of this step. In a further try DFT led the etchant to the bond along 4 open lines, which PET-MAD had helped to choose. On a line, one of the etchant's atoms was held near points 0.2 Å apart while the rest relaxed roughly, and was then let go. Saddles were sought freely from the humps of any line that ended as asked. Of 4 starts, 2 gave the step's new bonds with no other change, and 2 took the etchant to another atom or bond. The path that is given came from that try.", "clusters": "A value “on a cluster” is the slab's in ωB97M-V, plus the named method's less ωB97M-V's on C9H17, which is cut from each structure around the reacting atoms, with H on its 12 cut bonds. A gas is its own cluster. Those runs are the DFT code's, all-electron and scalar-relativistic, with the functionals in x2c-TZVPPall with added diffuse functions, and with no counterpoise correction. CCSD(T) is on restricted Hartree–Fock orbitals, with a frozen core and frozen natural orbitals, in x2c-TZVPPall, and MP2 adds the step to x2c-QZVPPall with diffuse functions, without extrapolating. Whatever the cluster leaves out, such as most of a molecule's binding by dispersion, stays the hybrid's. As a test of the cut, the change from r²SCAN+rVV10 to ωB97M-V in the barrier differs by 0.01 eV between cluster and slab, or 1% of that value.", "zero_point_terms": "They are harmonic, from the vibrations of 11 atoms at and around the reacting bonds, with all the others held.", "warnings": "The optimiser's points go through the program's interface for dynamics, which can warn of a trajectory's energy whenever the search jumps to an unrelated structure. A real change of electronic state at a given structure shows against its single point, and is then listed as a doubt."}, "known_errors": ["For five abstractions of H from silanes and germane by H or Br atoms in the gas, whose measured activation energies are 0.03 to 0.22 eV, r²SCAN+rVV10 and HSE06-D3(BJ) gave no barrier, and CCSD(T) on r²SCAN+rVV10's paths was 67% too low, so all missed our mark. The highest step of one atom's removal didn't predict the measured activation energies of eight whole etches of Si and SiO₂, and missed our mark. Three of those, all by halogens or their atoms, had a stage for which no path to a stable product was found, and the other five were off by 0.8 eV on average (about 80%).", "In a random 44 steps with a whole barrier, a harder search from another seed moved that by a mean 0.04 eV (3%), and lowered no highest saddle by over 0.05 eV, but in two it found only a barrier 0.3 or 0.5 eV (5 or 48%) higher. Of eight with a partial or stray path, it lowered one by 1.05 eV (75% of those barriers' mean). Of 11 with no barrier, it gave a saddle in one. ", "Energies are electronic ones, extrapolated to no smearing, with no zero-point, thermal or entropy terms and no spin–orbit coupling. They hold for this slab and coverage, and the slab's size wasn't varied for this case.", "A radical's barrier depends on the side from which it comes, and even a harder search can miss the best side. "], "doubts": ["Semilocal DFT spreads an unpaired electron too widely, which usually lowers a radical's barriers, and can remove them."], "reacting_bonds": {"mechanism_searched": "The radical binds to the reacting C atom, and the bond parts. An attack on the bond's other atom is another step.", "site_and_mechanism": "directly", "bonds_to_form": ["C113–H161"], "bonds_to_break": ["C113–C102"]}, "outcome": "One saddle was found on the path. A free etchant may well be drawn to another atom first.", "values": [{"quantity": "barrier", "definition": "The energy of the saddle less that of the path's start. That minimum lies above the reactants apart in ωB97M-V, so there the rise from the gas is larger.", "eV": {"r²SCAN+rVV10": 1.57, "CCSD(T) on a cluster": 1.79, "HSE06-D3(BJ)": 1.69, "rev-vdW-DF2": 1.49, "RPBE": 1.59, "ωB97M-V": 1.79}, "agreement": "The slab's 4 methods with dispersion span 0.30 eV, or 19% of r²SCAN+rVV10's value.", "zero_point_term_to_add_eV": {"r²SCAN+rVV10": 0.07}}, {"quantity": "saddle's energy from the gas", "definition": "The energy of the saddle less that of the reactants apart. It's negative where the saddle lies below the gas's level.", "eV": {"r²SCAN+rVV10": 1.48, "CCSD(T) on a cluster": 1.81, "HSE06-D3(BJ)": 1.69, "rev-vdW-DF2": 1.39, "RPBE": 1.67, "ωB97M-V": 1.86}, "agreement": "The slab's 4 methods with dispersion agree on the sign, and span 0.47 eV, or 32% of r²SCAN+rVV10's value. RPBE, without dispersion, has the same sign as r²SCAN+rVV10.", "zero_point_term_to_add_eV": {"r²SCAN+rVV10": 0.08}}, {"quantity": "reverse barrier", "definition": "The energy of the saddle less that of the path's end.", "eV": {"r²SCAN+rVV10": 0.97, "CCSD(T) on a cluster": 1.03, "HSE06-D3(BJ)": 1.0, "rev-vdW-DF2": 0.8, "RPBE": 0.85, "ωB97M-V": 1.1}, "agreement": "The slab's 4 methods with dispersion span 0.30 eV, or 31% of r²SCAN+rVV10's value.", "zero_point_term_to_add_eV": {"r²SCAN+rVV10": -0.21}}, {"quantity": "largest rise", "definition": "Each method's own largest rise from one state to a later one, between the reactants and the products, among the states that it calculated. In r²SCAN+rVV10 it's from the path's start to the saddle.", "eV": {"r²SCAN+rVV10": 1.57, "CCSD(T) on a cluster": 1.81, "HSE06-D3(BJ)": 1.69, "rev-vdW-DF2": 1.49, "RPBE": 1.67, "ωB97M-V": 1.86}, "agreement": "The slab's 4 methods with dispersion span 0.37 eV, or 24% of r²SCAN+rVV10's value.", "zero_point_term_to_add_eV": {"r²SCAN+rVV10": 0.07}}, {"quantity": "adsorption energy", "definition": "The energy of the path's start less that of the reactants apart. It's negative where the gas binds, before it reacts. Only places near the reacting sites were searched.", "eV": {"r²SCAN+rVV10": -0.09, "CCSD(T) on a cluster": 0.03, "HSE06-D3(BJ)": 0.0, "rev-vdW-DF2": -0.11, "RPBE": 0.08, "ωB97M-V": 0.07}, "agreement": "The slab's 4 methods with dispersion disagree on the sign, and span 0.18 eV. RPBE, without dispersion, has the opposite sign to r²SCAN+rVV10.", "zero_point_term_to_add_eV": {"r²SCAN+rVV10": 0.01}}, {"quantity": "reaction energy", "definition": "The energy of the path's end less that of the reactants apart. It's negative where the step releases energy. The product is the minimum in which this path ends, and may not be the lowest.", "eV": {"r²SCAN+rVV10": 0.51, "CCSD(T) on a cluster": 0.78, "HSE06-D3(BJ)": 0.7, "rev-vdW-DF2": 0.58, "RPBE": 0.82, "ωB97M-V": 0.76}, "agreement": "The slab's 4 methods with dispersion agree on the sign, and span 0.25 eV, or 49% of r²SCAN+rVV10's value. RPBE, without dispersion, has the same sign as r²SCAN+rVV10.", "zero_point_term_to_add_eV": {"r²SCAN+rVV10": 0.28}}], "rate_constants": {"about": "log₁₀ of rates in s⁻¹ over one saddle at one site, by harmonic transition-state theory. Each takes its method's energies, and r²SCAN+rVV10's quantum vibrations of the atoms that the zero-point terms cover, with those under 50 cm⁻¹ raised to that. The spread is that of the methods with dispersion. It isn't the whole error, since tunnelling, other paths, anharmonic motion and the other atoms' entropy are left out. None is given where a barrier is too low for the theory, or from a molecule that the method binds by under 3kT. They haven't been checked against measurements, and aren't rates of growth or etching.", "tables": [{"of": "From the gas over the saddle. It's for a free site and an ideal gas at 1 Torr, and holds while adsorbed molecules mostly desorb again. None is given where they would mostly fill the site.", "rates": [{"celsius": 25, "log10_per_second": {"r²SCAN+rVV10": -21.0, "CCSD(T) on a cluster": -26.6, "HSE06-D3(BJ)": -24.6, "rev-vdW-DF2": -19.4, "RPBE": -24.2, "ωB97M-V": -27.5}, "spread_in_decades": 8.1}, {"celsius": 250, "log10_per_second": {"r²SCAN+rVV10": -9.9, "CCSD(T) on a cluster": -13.1, "HSE06-D3(BJ)": -11.9, "rev-vdW-DF2": -9.0, "RPBE": -11.7, "ωB97M-V": -13.6}, "spread_in_decades": 4.6}, {"celsius": 600, "log10_per_second": {"r²SCAN+rVV10": -4.0, "CCSD(T) on a cluster": -5.9, "HSE06-D3(BJ)": -5.2, "rev-vdW-DF2": -3.4, "RPBE": -5.1, "ωB97M-V": -6.2}, "spread_in_decades": 2.8}]}, {"of": "From the path's start over the saddle. The molecule can desorb instead, so this doesn't rank gases by how readily they react.", "rates": [{"celsius": 25, "log10_per_second": {"r²SCAN+rVV10": -16.1, "CCSD(T) on a cluster": null, "HSE06-D3(BJ)": null, "rev-vdW-DF2": -14.7, "RPBE": null, "ωB97M-V": null}}]}, {"of": "Backwards from the path's end over the saddle.", "rates": [{"celsius": 25, "log10_per_second": {"r²SCAN+rVV10": -0.2, "CCSD(T) on a cluster": -1.2, "HSE06-D3(BJ)": -0.6, "rev-vdW-DF2": 2.7, "RPBE": 1.8, "ωB97M-V": -2.3}, "spread_in_decades": 5.0}, {"celsius": 250, "log10_per_second": {"r²SCAN+rVV10": 5.6, "CCSD(T) on a cluster": 5.0, "HSE06-D3(BJ)": 5.4, "rev-vdW-DF2": 7.2, "RPBE": 6.8, "ωB97M-V": 4.4}, "spread_in_decades": 2.8}, {"celsius": 600, "log10_per_second": {"r²SCAN+rVV10": 8.8, "CCSD(T) on a cluster": 8.4, "HSE06-D3(BJ)": 8.6, "rev-vdW-DF2": 9.8, "RPBE": 9.5, "ωB97M-V": 8.0}, "spread_in_decades": 1.8}]}]}, "notes": ["A separate search over sites and conformers found no product of this equation alone that lies more than 0.05 eV below this path's."], "states": {"about": "All of these are r²SCAN+rVV10's, unless a key names another method. An atom's number is its place in the cell, and a bonded neighbour is any atom within about 1.3 times the sum of the covalent radii, which at a saddle can be a mere contact. Energies count from the surface before the step, with any arriving gas far away. An imaginary wavenumber is from DFT's curvature along a direction that the optimiser's model gave, so its size is a lower limit. Stiff vibrations are the harmonic ones above 1300 cm⁻¹, of the atoms around the reacting bonds alone. Atoms' moments are Hirshfeld's. A slab's gap and edges are those of the whole thin slab at its k-points, surface states and underside included, so they aren't the material's own. Those points omit Γ, so they can overstate even the slab's gap, and serve only to compare states. The dipole is the whole cell's, and is positive where its positive end is on top.", "in_order": [{"state": "the surface before the step", "is": "a minimum", "lengths_Å": {"C113–C102": 1.54}, "stiff_vibrations_per_cm": [1313, 3017, 3024, 3033], "bonded_neighbours_Å": {"C102": "C85 1.53, C117 1.54, C113 1.54, C86 1.56", "C113": "H145 1.09, C98 1.54, C102 1.54, C116 1.62"}, "bader_charges_e": {"C102": 0.01, "C113": 0.01}, "gap_eV": {"r²SCAN+rVV10": 4.38, "HSE06-D3(BJ)": 4.72}, "band_edges_from_the_vacuum_eV": {"r²SCAN+rVV10": {"highest_filled": -4.65, "lowest_empty": -0.27}, "HSE06-D3(BJ)": {"highest_filled": -5.1, "lowest_empty": -0.39}}, "dipole_e_Å": 0.0}, {"state": "the arriving gas", "is": "an atom of H", "bonded_neighbours_Å": {"H161": "none"}, "bader_charges_e": {"H161": 0.0}, "moments_muB": {"molecule": 1.0, "H161": 1.0}}, {"state": "the path's start", "is": "a minimum", "energy_eV": -0.09, "lengths_Å": {"C113–H161": 2.83, "C113–C102": 1.53}, "stiff_vibrations_per_cm": [2801, 3026, 3028], "bonded_neighbours_Å": {"C102": "C85 1.53, C113 1.53, C117 1.54, C86 1.56", "C113": "H145 1.11, C98 1.53, C102 1.53, C116 1.62", "H161": "none"}, "bader_charges_e": {"C102": 0.01, "C113": -0.01, "H161": -0.03}, "moments_muB": {"cell": 1.0, "H161": 0.8}, "gap_eV": {"r²SCAN+rVV10": 1.73, "HSE06-D3(BJ)": 2.92}, "dipole_e_Å": -0.08}, {"state": "the saddle", "is": "a saddle", "energy_eV": 1.48, "lengths_Å": {"C113–H161": 1.38, "C113–C102": 1.84}, "angles_deg": {"C102–C113–H161": 162}, "imaginary_wavenumber_per_cm": 1271, "stiff_vibrations_per_cm": [1510, 2927, 3005, 3039], "bonded_neighbours_Å": {"C102": "C85 1.49, C117 1.51, C86 1.53, C113 1.84", "C113": "H145 1.10, H161 1.38, C98 1.57, C116 1.62, C102 1.84", "H161": "C113 1.38"}, "bader_charges_e": {"C102": -0.03, "C113": -0.09, "H161": -0.06}, "moments_muB": {"cell": 1.0, "H161": 0.31, "C102": 0.26}, "gap_eV": {"r²SCAN+rVV10": 1.87, "HSE06-D3(BJ)": 2.4}, "dipole_e_Å": -0.1}, {"state": "the path's end", "is": "a minimum", "energy_eV": 0.51, "lengths_Å": {"C113–H161": 1.1, "C113–C102": 2.37}, "stiff_vibrations_per_cm": [1322, 1328, 1525, 2983, 2991, 3015, 3187], "bonded_neighbours_Å": {"C102": "C85 1.48, C86 1.48, C117 1.49", "C113": "H145 1.08, H161 1.10, C116 1.57, C98 1.61", "H161": "C113 1.10"}, "bader_charges_e": {"C102": -0.06, "C113": 0.02, "H161": -0.03}, "moments_muB": {"cell": 1.0, "C102": 0.54}, "gap_eV": {"r²SCAN+rVV10": 2.42, "HSE06-D3(BJ)": 3.05}, "dipole_e_Å": -0.01}]}, "structures": {"about": "Positions in Å of the reacting groups and the atoms that hold them, with the vacuum along +z. The minima and saddles are r²SCAN+rVV10's. The slab is periodic in its plane, so two bonded atoms may be printed a cell apart.", "the path's start": "C85 8.80 7.59 11.31; C86 8.80 10.07 11.49; C98 6.29 8.74 12.31; C102 8.80 8.74 12.31; C113 7.55 8.37 13.11; C116 7.55 6.75 13.10; C117 10.06 8.38 13.12; H145 7.54 8.80 14.13; H161 7.40 9.63 15.64", "the saddle": "C85 8.80 7.59 11.31; C86 8.81 10.07 11.49; C98 6.27 8.74 12.36; C102 8.86 8.74 12.26; C113 7.43 8.31 13.32; C116 7.56 6.70 13.13; C117 10.06 8.38 13.10; H145 7.90 8.95 14.07; H161 6.65 8.05 14.43", "the path's end": "C85 8.78 7.61 11.32; C86 8.83 10.10 11.46; C98 6.26 8.70 12.42; C102 8.97 8.80 12.18; C113 7.20 8.11 13.60; C116 7.50 6.63 13.16; C117 10.08 8.41 13.09; H145 8.03 8.71 13.94; H161 6.57 8.03 14.49"}, "run_times": ["search for the step's paths with the learned potential PET-MAD and D3(BJ), 2 runs (161 atoms): 7,035 to 7,833 s each on 16 vCPUs (AMD EPYC).", "starts for a second search with the learned potential PET-MAD and D3(BJ), 2 runs (161 atoms): 356 to 407 s each on 8 vCPUs (AMD EPYC).", "searches for saddles and their ends with a learned potential, and not DFT, 2 runs (161 atoms): 24 to 44 s each on one shared H100.", "single points on a second search's paths with the learned potential PET-MAD and D3(BJ), 2 runs (161 atoms): 44 to 69 s each on 4 vCPUs (AMD EPYC, Intel Xeon).", "r²SCAN+rVV10 relaxation, with the learned potential PET-MAD choosing the steps, 6 runs (160 to 161 atoms): 66 to 412 s each on 16 vCPUs (AMD EPYC, Intel Xeon).", "r²SCAN+rVV10 single point, with a search for lower electronic states, 12 runs (160 to 161 atoms): 134 to 439 s each on 16 vCPUs (AMD EPYC, AMD EPYC 9755, Intel Xeon, Intel Xeon Platinum 8488C).", "r²SCAN+rVV10 relaxation of a molecule in the DFT code, with the learned potential PET-MAD choosing the steps (1 atoms): 36 s on 8 vCPUs (AMD EPYC).", "r²SCAN+rVV10 single point of a molecule in the DFT code, with a search for lower electronic states (1 atoms): 39 s on 8 vCPUs (AMD EPYC).", "r²SCAN+rVV10 search for saddles and their ends in the DFT code, with the learned potential PET-MAD choosing the steps, 2 runs (161 atoms): 1,317 to 2,509 s each on 16 vCPUs (AMD EPYC, Intel Xeon).", "search for the lowest product with the learned potential PET-MAD and D3(BJ) (161 atoms): 535 s on 16 vCPUs (AMD EPYC).", "rev-vdW-DF2 single point of a molecule in the DFT code, with a search for lower electronic states (1 atoms): 11 s on 8 vCPUs (AMD EPYC).", "RPBE single point of a molecule in the DFT code, with a search for lower electronic states (1 atoms): 8 s on 8 vCPUs (AMD EPYC).", "HSE06-D3(BJ) single point of a molecule in the DFT code, with a search for lower electronic states (1 atoms): 8 s on 8 vCPUs (AMD EPYC).", "ωB97M-V single point of a molecule in the DFT code, with a search for lower electronic states (1 atoms): 20 s on 8 vCPUs (AMD EPYC).", "rev-vdW-DF2 single point, with a search for lower electronic states, 3 runs (160 to 161 atoms): 70 to 109 s each on 16 vCPUs (Intel Xeon).", "RPBE single point, with a search for lower electronic states, 3 runs (160 to 161 atoms): 78 to 116 s each on 16 vCPUs (Intel Xeon).", "HSE06-D3(BJ) single point, with a search for lower electronic states, 3 runs (160 to 161 atoms): 19 to 27 s each on one H100.", "ωB97M-V single point, with a search for lower electronic states, 3 runs (160 to 161 atoms): 32 to 44 s each on one H100.", "r²SCAN+rVV10 force constants by finite differences in the DFT code, 10 runs (160 to 161 atoms): 574 to 1,590 s each on 16 vCPUs (AMD EPYC, Intel Xeon, Intel Xeon 6975P-C).", "r²SCAN+rVV10 force constants by finite differences in the DFT code (1 atoms): 29 s on 8 vCPUs (AMD EPYC).", "rev-vdW-DF2 single points on 3 structures in the DFT code, with a search for lower electronic states, 2 runs (161 atoms): 243 to 437 s each on 16 vCPUs (AMD EPYC).", "RPBE single points on 3 structures in the DFT code, with a search for lower electronic states, 2 runs (161 atoms): 207 to 330 s each on 16 vCPUs (AMD EPYC, Intel Xeon 6975P-C).", "HSE06-D3(BJ) single points on 3 structures in the DFT code, with a search for lower electronic states, 2 runs (161 atoms): 46 to 55 s each on one H100.", "ωB97M-V single points on 3 structures in the DFT code, with a search for lower electronic states, 2 runs (161 atoms): 108 to 351 s each on one H100.", "single points of a molecule or a capped cluster in HSE06-D3(BJ), ωB97M-V, r²SCAN+rVV10, in a triple-zeta basis, in the DFT code, 9 runs (1 to 29 atoms): 4 to 79 s each on 8 vCPUs (AMD EPYC, AMD EPYC 9755, Intel Xeon).", "CCSD(T) of a molecule or a capped cluster in a triple-zeta basis, with MP2 in a quadruple-zeta one, in the DFT code, 8 runs (25 to 29 atoms): 264 to 4,306 s each on 16 vCPUs (AMD EPYC, AMD EPYC 9755, Intel Xeon, Intel Xeon 6975P-C).", "CCSD(T) of a molecule or a capped cluster in a triple-zeta basis, with MP2 in a quadruple-zeta one, in the DFT code (1 atoms): 3 s on 8 vCPUs (AMD EPYC).", "search for open lines to the bond with the learned potential PET-MAD and D3(BJ) (161 atoms): 670 s on 16 vCPUs (AMD EPYC).", "r²SCAN+rVV10 search for a direct attack in the DFT code, with the learned potential PET-MAD choosing the steps, 4 runs (161 atoms): 970 to 2,047 s each on 16 vCPUs (AMD EPYC 9755, Intel Xeon 6975P-C).", "first guesses at the step's saddles with the learned potential PET-MAD and D3(BJ) (161 atoms): 562 s on 16 vCPUs (AMD EPYC).", "relaxations with a learned potential, and not DFT (161 atoms): 16 s on one shared H100.", "checks of the proposed structures with the learned potential PET-MAD and D3(BJ) (161 atoms): 25 s on 8 vCPUs (AMD EPYC).", "search for an intact product with the learned potential PET-MAD and D3(BJ) (161 atoms): 493 s on 16 vCPUs (Intel Xeon)."]}